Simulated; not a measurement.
{"property": "adsorption energy", "adsorbate": "EtOH", "adsorbate_name": "ethanol", "adsorbate_formula": "C2H6O", "surface": "bare amorphous Al₂O₃", "series": ["Adsorption of water and the alcohols, ROH, on bare amorphous Al₂O₃, changing the group R", "Adsorption of EtOH on bare Al₂O₃, changing its form and face", "Adsorption of EtOH on amorphous Al₂O₃, changing how the surface is ended"], "definition": "The energy of the slab with one adsorbate, less those of the relaxed clean slab and the free adsorbate, so that a negative one means binding. It has no zero-point, thermal or spin–orbit term.", "method": "Plane-wave PAW DFT, with a dipole correction and Gaussian smearing of 0.01 eV, extrapolated to none. r²SCAN+rVV10 relaxed the slabs at a cutoff of 570 eV with the Γ point. rev-vdW-DF2, RPBE-D3, HSE06-D3 and ωB97M-V are self-consistent single points on those structures, at 510 eV (570 for ωB97M-V). D3 is the dftd3 library's, with zero damping for RPBE and Becke–Johnson damping for HSE06. The free adsorbate is in a box, at Γ, relaxed from a conformer that the learned potential OrbMol chose. The DFT code's cutoffs are the middle of a smooth edge, and its single points have its search for lower electronic states. The slab's runs have no spin, and that with the adsorbate was tested for a magnetic state.", "slab": "The slab was cut from a glass that the learned potential PET-MAD-S 1.6 quenched from the melt, and that r²SCAN+rVV10 relaxed to zero stress. Its lower part is held, and carries three split water molecules. That potential placed the water, and annealed the slab, and r²SCAN+rVV10 then chose among several forms. Its cell has 36 Al, 57 O and 6 H, and one adsorbate on one side, which is 0.90 per nm².", "search": "The learned potential PET-MAD with D3 proposed poses from 80 starts and 48 further moves, and a second search proposed other sites for a product. DFT took a few steps in 12 trials, and went on to relax 6. The search was for the whole molecule, and didn't look for its reactions, whose products may lie much lower. Starts were put in contact, so a barrier may lie between the gas and a structure here.", "known_errors": "Against 25 measured energies of small molecules on bare MgO, TiO₂ and ZnO, r²SCAN+rVV10 passed our check. It missed them by 0.12 eV on average (20% of their mean), always binding too strongly, and changes between like cases by 0.08 eV (23%). The other methods' errors in the energies were 9% in rev-vdW-DF2, 17% in RPBE-D3, 24% in HSE06-D3 and 19% in ωB97M-V. None of those faces was a glass, so this case counts as unchecked. In 76 adsorptions of molecules on silicon and, less often, its oxide and nitride, mostly weak ones, the mean differences from our values corrected to CCSD(T) were 8% (0.05 eV) for r²SCAN+rVV10, 10% for rev-vdW-DF2, 12% for ωB97M-V, 15% for RPBE-D3 and 17% for HSE06-D3. In 70 random cases, two searches that were at least as thorough as this one differed by over 0.05 eV in five (by up to 1.2 eV, or about 50%), and in a sixth only one of them found a minimum with the molecule whole. So a lower structure is missed in a few per cent or more. In 25 cases, 1.3 to 2 times the area moved the energy by 0.02 eV on average (1%), and 0.19 at most. In 27 cases on nine crystalline faces, a slab half as thick again moved it by 0.01 eV on average (1%) and 0.08 at most, but on rutile TiO₂(110) the thickness moved it by up to 0.3 eV (12%). ", "notes": ["This is one patch of 1.1 nm² of one glass, whose sites differ from each other and from other patches'."], "adsorption_energy_eV": {"r²SCAN+rVV10": -1.58, "rev-vdW-DF2": -1.43, "RPBE-D3": -1.35, "HSE06-D3": -1.53, "ωB97M-V": -1.56}, "agreement": "The 5 functionals agree on the sign. They span 0.23 eV, or 15% of r²SCAN+rVV10's value.", "lower_product_from_another_start": {"about": "So in r²SCAN+rVV10 the whole adsorbate is at best metastable. The barrier to this wasn't calculated and may be high, and other products may lie lower.", "binding": "It is split into C2H5O (bonded to the surface's Al) and H (bonded to the surface's O). Within the adsorbate 1 O–H bond opened. Within the slab 1 Al–O bond opened and 1 Al–O bond formed.", "energy_from_the_same_zero_eV": {"r²SCAN+rVV10": -2.26, "rev-vdW-DF2": -2.1, "RPBE-D3": -1.93, "HSE06-D3": -2.23, "ωB97M-V": -2.2}}, "log10_of_the_desorption_rate_per_s": {"about": "Only an estimate, which takes the binding energy for the barrier. Its prefactor of 1e16 per second is assumed, and could be off by two or three powers of ten. Each 0.1 eV of error in the energy is about another, and r²SCAN+rVV10 mostly binds too strongly, so the true rate is probably higher, and may lie outside the range. A reaction may come first.", "150 °C": {"r²SCAN+rVV10": -3, "range_over_the_functionals": [-3, 0]}, "300 °C": {"r²SCAN+rVV10": 2, "range_over_the_functionals": [2, 4]}}, "in_r²SCAN+rVV10": {"geometry": {"about": "A bond here is a distance within 0.4 Å of the sum of two covalent radii, or 0.3 Å with H.", "binding": "Its O is bonded to 1 Al of the surface.", "bonds_to_the_surface": {"adsorbate O (which had bonds to 1 C and 1 H) to surface Al (which had bonds to 3 O)": {"ang": [1.91], "bond_index_ICOBI": [0.37]}}, "height_of_its_lowest_O_over_the_outermost_O_ang": 1.5, "its_most_changed_bonds_free_and_adsorbed_ang": {"C–O": [[1.426, 1.463]]}, "angles_free_and_adsorbed_deg": {"at its bonded O": [[108.3], [111.0]]}, "largest_move_in_the_slab_but_for_H_ang": {"Al": 0.35}, "shortest_distance_to_its_periodic_images_ang": 7.61}, "parts_of_the_energy_eV": {"straining_the_slab": 0.29, "straining_the_adsorbate": 0.06, "joining_the_two_in_those_shapes": -1.93}, "rVV10's_term_within_the_whole_eV": -0.2, "bader_charges_e": {"net_on_the_adsorbate's_atoms": 0.0, "at_its_closest_bonds_before_and_after": {"adsorbate O (which had bonds to 1 C and 1 H)": [-1.11, -1.25], "surface Al (which had bonds to 3 O)": [2.54, 2.58]}}, "dipole_of_the_free_adsorbate_debye": 1.54, "shift_of_the_vacuum_level_on_adsorption_eV": -1.07, "structure": {"about": "In Å, from the slab's nearest atom, with z along the outward normal.", "cell_ang": [[10.363, 0.0, 0.0], [-0.074, 10.699, 0.0], [0.0, 0.0, 31.0]], "adsorbate": ["C 1.17 -3.07 1.82", "C 1.53 -1.63 2.04", "O 0.41 -0.74 1.71", "H 0.93 -3.26 0.78", "H 0.33 -3.37 2.46", "H 2.03 -3.70 2.08", "H 1.80 -1.41 3.07", "H 2.35 -1.30 1.39", "H -0.43 -1.13 1.99"], "nearest_atoms_of_the_slab": ["Al 0.00 0.00 0.00", "O -1.68 -0.07 0.21", "O 2.86 -3.00 -1.03", "O 0.62 -1.29 -1.09", "O -0.09 -3.99 -1.71", "O 3.44 -0.18 -1.00", "Al 2.30 -1.49 -1.53", "O 1.10 1.25 -0.34", "O -1.76 -2.63 -0.47", "Al -0.56 -2.22 -2.02", "Al -1.73 -4.23 -1.04", "Al -2.72 -1.12 -0.76", "Al 2.59 1.50 -1.13", "Al 0.50 -5.50 -2.38", "Al 3.40 -4.24 -2.07"]}}, "orbital_levels_from_the_vacuum_eV": {"about": "A thin slab's edges differ from a thick crystal's, and may be those of either face. An empty level within 1.2 eV of the vacuum is left out.", "r²SCAN+rVV10": {"clean_slab_over_the_whole_zone": {"highest_filled": -7.2, "lowest_empty": -2.87}, "free_adsorbate": {"highest_filled": -6.51}, "with_the_adsorbate_on_the_mesh": {"highest_filled": -6.0, "lowest_empty": -1.82, "shares_of_those_on_the_adsorbate": [0.03, 0.02]}}, "HSE06": {"clean_slab_over_the_whole_zone": {"highest_filled": -8.03, "lowest_empty": -2.64}, "free_adsorbate": {"highest_filled": -7.46}, "with_the_adsorbate_on_the_mesh": {"highest_filled": -6.83, "lowest_empty": -1.59, "shares_of_those_on_the_adsorbate": [0.03, 0.03]}}}, "runs_below": "They are those on the slab with its adsorbate, and any that ran out of memory. The references' had like inputs, and are left out with their warnings. The first steps were stopped after six on purpose, which the DFT code can call a failure.", "run_times": ["search for poses with the learned potential PET-MAD-S 1.6.0 and D3 (108 atoms): 1,500 s on 16 vCPUs (AMD EPYC).", "r²SCAN+rVV10 first steps from several poses in the DFT code, 4 runs (108 atoms): 102 to 459 s each on 8 vCPUs (AMD EPYC, Intel Xeon).", "r²SCAN+rVV10 relaxation, 6 runs (108 atoms): 48 to 531 s each on 8 vCPUs (AMD EPYC, Intel Xeon).", "relaxations with a learned potential, and not DFT (108 atoms): 35 s on one shared H100.", "r²SCAN+rVV10 single point, 3 runs (108 atoms): 75 to 247 s each on 8 vCPUs (AMD EPYC, Intel Xeon).", "rev-vdW-DF2 and RPBE single points, 2 runs (108 atoms): 29 to 53 s each on 8 vCPUs (AMD EPYC, Intel Xeon).", "HSE06 single point, 2 runs (108 atoms): 181 to 188 s each on 8 vCPUs (AMD EPYC).", "ωB97M-V single point, 2 runs (108 atoms): 1,134 to 1,742 s each on 8 vCPUs (Intel Xeon)."]}